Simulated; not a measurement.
{"what": "The least recoil energy that knocks SiHF₂ off a surface, as in sputtering and in the ion step of plasma atomic layer etching", "surface": "Si(111), with one H on each top Si atom, then modified (added HF: 2 in the cell, or 1.7 per nm²)", "kick": "It's given to the group SiHF₂, led by its Si, along the outward normal. All its atoms get the same velocity, whereas a real collision usually hits one. Of a recoil of the Si alone, only 42% would be the motion of the group as a whole, so its threshold could be quite different.", "series": "Other records change the material, its ending, the modifier, its coverage, the kicked atoms or the angle.", "method": "Born–Oppenheimer molecular dynamics in plane-wave PAW DFT, with r²SCAN in VASP, a cutoff of 400 eV and no dipole correction. It has a shifted 2×2 mesh, Gaussian smearing of 0.08 eV, whose free energy it follows, and the PAW files F, H and Si.", "search": "The kicked atoms are given one common velocity, and the rest start still, at 0 K. Velocity Verlet moves them on VASP's forces, with no thermostat and a time step that keeps each move under about 0.1 Å. As bonds stretch, the electrons are solved again from spin-polarised starts, and a lower state is taken. A trial near the threshold then goes back to about where that state became the lower. The energy that it still gains is added to the outward motion of the kicked atoms and their ligands. A trial ends once the leading atom has turned back, or has come clear, with whatever it carries, by 2.5 Å more than the covalent radii's sum and at least 4 Å, or by 0.8 Å less once it's over the whole slab and pulled by under 0.2 eV/Å. One that does neither in 1.6 ps or 700 steps, or that nears the slab's next image, counts as not leaving. One that is clear counts as leaving if it has energy to spare. That is its kinetic energy along the normal, less the binding that remains and the numerical drift of the total energy, of which a hot molecule, or one with atoms that weren't kicked, is charged only its rise's share. The binding comes from the slab and the fragment calculated apart, each neutral and as it stands. Kicks are tried until one that takes it off and one that doesn't lie within 6%. That assumes that a stronger kick never does less, which can fail where the atom runs into others or can take them with it. Where that seemed likely, a weaker kick was tried too.", "limits": "This is one site and one direction, and counts only the first flight. What leaves is taken to be neutral, and the electrons stay in their lowest state that was found. Their total spin is free to change, which a real flight may be too quick for, and would then cost more. There are no vibrations, which would spread the threshold, and no spin–orbit coupling, which would lower it for a heavy open-shell atom. It isn't the ion energy at which sputtering begins, since an ion passes on only part of its energy, and that has to be turned outwards.", "check_against_measurements": "Three thresholds in r²SCAN were checked against electron-beam damage. A threshold's largest part is the energy to free an atom, which was checked by 24 elements' cohesive energies, without zero-point or spin–orbit terms. In r²SCAN those are a mean of 0.36 eV (6%) off, and the differences between elements 0.51 eV (25%), of which 94% have the right sign. The three thresholds meet the marks that were set beforehand, but those differences miss theirs, of 20%, so a comparison between elemental solids is rough. Si's own cohesive energy is 4.67 eV, 0.2% over its sublimation enthalpy at 298 K (CODATA, 1989). Its bonds to other elements weren't checked.", "slab": "F₂H₂₀Si₅₄, over 115 Å². The slab was cut from the bulk crystal, with 3 bilayers and an H-capped back. The lowest bilayer and its H are held. The modified layer is the lowest, in r²SCAN+rVV10 in our DFT code, of those that learned potentials proposed after 3,747 trial structures. A plasma leaves a layer that is less ordered, and often thicker. Its lattice is r²SCAN+rVV10's, from our DFT code. Its free atoms were relaxed in r²SCAN in VASP, to a largest force of 0.02 eV/Å.", "threshold_in_r²SCAN": {"eV": 4.28, "between_eV": [4.24, 4.473], "found": "where the spare energy vanishes, by interpolation", "the_Si_leaves_just_above_it_as": "SiHF₂", "ratio_to_the_frozen_removal_energy": 1.44}, "the_kicked_atoms": {"about": "In r²SCAN, before the kick. Bonds are judged by distance, up to 1.25 times the covalent radii's sum, but none is counted between a compound's cations, and only one for an H on a non-metal. Bader's charges scatter by about 0.1 e between like atoms, and divide a bond between the host's own atoms unreliably.", "kicked_mass_Da": 67.1, "depth_of_the_Si_under_the_highest_atom_Å": 0.65, "bonds_to_the_rest_Å": {"Si–Si": [2.33]}, "bonds_within_the_group_Å": {"Si–F": [1.6, 1.6], "Si–H": [1.48]}, "Bader_charges_e": {"the_kicked_Si": 2.07, "the_whole_group": -0.25, "mean_of_the_atoms_that_hold_it": {"Si": 0.13}}, "the_slab's_gap_on_these_k_points_eV": 1.53}, "frozen_removal_energy": {"about": "The energy to take the kicked atoms far away with every atom frozen, theirs and the slab's, as single points on the r²SCAN structure. The slab and the free atoms are each neutral, and each the lowest that a few starting spins led to. The other methods start from r²SCAN's electronic states, and only rVV10 has long-range dispersion. Nothing relaxes, so it's more than a desorption energy.", "eV": {"r²SCAN": 2.98, "r²SCAN+rVV10": 3.15, "PBEsol": 3.06, "RPBE": 2.6, "HSE06": 2.96}, "the_methods": "agree that it costs energy", "spread_eV": 0.55, "spread_%_of_r²SCAN's": 18.6, "moments_in_r²SCAN_μB": {"free SiHF₂": 1, "the slab that is left": 1.0}}, "trials_in_r²SCAN": [{"kick_eV": 4.24, "outcome": "SiHF₂ comes clear, but would fall back", "after_fs": 159, "steps_calculated": 110, "highest_rise_of_the_group's_centre_Å": 2.63, "kinetic_energy_along_the_normal_eV": 0.09, "binding_that_remains_eV": 0.1, "spare_eV": -0.04, "gained_by_changes_of_spin_state_eV": 0.03, "drift_of_the_total_energy_%_of_the_kick": 0.7}, {"kick_eV": 4.473, "outcome": "SiHF₂ leaves", "after_fs": 135, "steps_calculated": 96, "highest_rise_of_the_group's_centre_Å": 2.7, "kinetic_energy_along_the_normal_eV": 0.32, "binding_that_remains_eV": 0.14, "spare_eV": 0.16, "gained_by_changes_of_spin_state_eV": 0.03, "drift_of_the_total_energy_%_of_the_kick": 0.5}], "the_slowest_flight_that_left": {"about": "In r²SCAN, after the kick of 4.473 eV. The rise, the kinetic energy and the pull are along the normal, for the centre of mass of the kicked atoms with any ligands that hung on them, less any that have broken away. Their moment is that within the PAW spheres, which hold only part of it.", "columns": ["fs", "rise_Å", "kinetic_energy_eV", "the_cell's_potential_energy_eV", "pull_back_eV_per_Å", "moment_μB"], "rows": [[14.8, 0.51, 3.77, 0.63, 1.94, 0.0], [31.3, 1.02, 2.73, 1.39, 2.1, 0.0], [50.8, 1.51, 1.75, 2.25, 1.95, 0.0], [77.8, 2.02, 0.86, 3.32, 1.49, 0.0], [115.3, 2.5, 0.41, 3.77, 0.6, 0.36]], "hardest_pull_eV_per_Å": 2.17, "at_a_rise_of_Å": 0.8, "as_SiHF₂_comes_clear": {"angle_from_the_normal_deg": 16, "kinetic_energy_of_its_sideways_motion_eV": 0.03, "kinetic_energy_of_its_rotation_and_vibration_eV": 0.04, "kinetic_energy_of_the_slab_eV": 0.55, "largest_move_of_an_atom_of_the_slab_Å": 0.49}}, "tests_of_the_method": {"The frozen removal energy in r²SCAN on a Γ-centred 3×3 mesh": {"eV": 2.98, "difference_eV": 0.0, "difference_%": 0.0}}, "structure": {"about": "In Å, with atoms counted from 0.", "cell": [[11.531, 0.0, 0.0], [-5.766, 9.986, 0.0], [0.0, 0.0, 25.5]], "symbols": ["Si", "Si", "Si", "Si", "Si", "Si", "Si", "Si", "Si", "Si", "Si", "Si", "Si", "Si", "Si", "Si", "Si", "Si", "H", "H", "H", "H", "H", "H", "H", "H", "H", "Si", "Si", "Si", "Si", "Si", "Si", "Si", "Si", "Si", "Si", "Si", "Si", "Si", "Si", "Si", "Si", "Si", "Si", "Si", "Si", "Si", "Si", "Si", "Si", "Si", "Si", "Si", "Si", "Si", "Si", "Si", "Si", "Si", "Si", "Si", "Si", "F", "H", "H", "H", "H", "H", "H", "F", "H", "H", "H", "H", "H"], "positions": [[1.922, 7.767, 3.496], [5.766, 1.11, 3.496], [3.844, 4.438, 3.496], [5.766, 7.767, 3.496], [9.609, 1.11, 3.496], [7.687, 4.438, 3.496], [-1.922, 7.767, 3.496], [1.922, 1.11, 3.496], [0.0, 4.438, 3.496], [0.0, 6.658, 4.28], [3.844, 0.0, 4.28], [1.922, 3.329, 4.28], [3.844, 6.658, 4.28], [7.687, 0.0, 4.28], [5.766, 3.329, 4.28], [-3.844, 6.658, 4.28], [0.0, 0.0, 4.28], [-1.922, 3.329, 4.28], [1.922, 7.767, 2.0], [5.766, 1.11, 2.0], [3.844, 4.438, 2.0], [5.766, 7.767, 2.0], [9.609, 1.11, 2.0], [7.687, 4.438, 2.0], [-1.922, 7.767, 2.0], [1.922, 1.11, 2.0], [0.0, 4.438, 2.0], [3.845, 6.658, 6.625], [7.687, 0.001, 6.625], [5.766, 3.329, 6.633], [-3.844, 6.658, 6.634], [-5.765, 9.986, 6.63], [-1.923, 3.329, 6.633], [-0.002, 6.658, 6.625], [3.843, 0.0, 6.63], [1.922, 3.329, 6.63], [1.922, 5.549, 7.41], [0.001, 8.877, 7.413], [3.845, 2.22, 7.416], [5.765, 5.549, 7.422], [3.843, 8.877, 7.413], [7.688, 2.217, 7.421], [-1.92, 5.549, 7.421], [-3.843, 8.875, 7.421], [-0.001, 2.22, 7.416], [5.654, 5.616, 9.768], [3.843, 8.877, 9.763], [7.687, 2.089, 9.765], [-1.81, 5.615, 9.767], [-3.844, 8.866, 9.774], [-0.01, 2.224, 9.767], [1.922, 5.552, 9.758], [0.0, 8.877, 9.763], [3.852, 2.224, 9.767], [3.806, 4.441, 10.538], [1.922, 7.769, 10.531], [5.749, 1.077, 10.546], [9.626, 1.077, 10.546], [5.744, 7.8, 10.549], [13.451, 1.132, 12.838], [0.039, 4.441, 10.539], [-1.901, 7.8, 10.55], [1.922, 1.112, 10.508], [3.196, 0.334, 13.383], [7.686, 3.432, 10.363], [3.854, 11.061, 12.037], [1.923, 7.766, 12.025], [3.798, 4.446, 12.032], [-2.97, 4.941, 10.368], [5.736, 7.794, 12.041], [12.168, 0.345, 13.382], [6.814, 4.942, 10.369], [5.754, 1.075, 12.037], [1.926, 2.459, 13.487], [-1.892, 7.793, 12.041], [0.046, 4.446, 12.033]], "held_atoms": [0, 1, 2, 3, 4, 5, 6, 7, 8, 9, 10, 11, 12, 13, 14, 15, 16, 17, 18, 19, 20, 21, 22, 23, 24, 25, 26], "kicked_atoms": [59, 63, 70, 73], "direction_of_the_kick": [0, 0, 1], "moves_of_over_0.2_Å_by_the_end_of_the_trial_at_4.473_eV": {"Si 38": [-0.05, -0.03, 0.28], "Si 43": [0.0, 0.04, 0.2], "Si 44": [0.05, -0.03, 0.28], "Si 49": [0.0, -0.02, 0.25], "Si 50": [0.05, -0.05, 0.34], "Si 53": [-0.05, -0.05, 0.34], "Si 59": [0.01, 0.08, 2.61], "Si 62": [0.0, -0.06, 0.48], "F 63": [0.03, 0.27, 2.78], "H 65": [-0.15, -0.12, 0.09], "F 70": [-0.01, 0.29, 2.79], "H 72": [0.15, -0.12, 0.1], "H 73": [0.02, 0.22, 2.17]}}, "run_times": ["r²SCAN relaxation in VASP (76 atoms): 378 s on 32 vCPUs (AMD EPYC).", "single point in VASP (r²SCAN), 6 runs (72 to 76 atoms): 74 to 366 s each on 32 vCPUs (AMD EPYC, Intel Xeon).", "single points of a free atom or molecule in VASP, in several spin states (r²SCAN), 3 runs (4 atoms): 42 to 58 s each on 16 vCPUs (Intel Xeon).", "a leg of a r²SCAN trajectory in VASP, 3 runs (76 atoms): 3,071 to 4,550 s each on 32 vCPUs (AMD EPYC, Intel Xeon).", "single points in VASP (r²SCAN, r²SCAN+rVV10, PBEsol, RPBE), 2 runs (72 to 76 atoms): 147 to 197 s each on 32 vCPUs (AMD EPYC, Intel Xeon).", "single points of a free atom or molecule in VASP, in several spin states (r²SCAN, r²SCAN+rVV10, PBEsol, RPBE) (4 atoms): 54 s on 16 vCPUs (Intel Xeon).", "r²SCAN single point in VASP, with Bader's charges by critic2 (76 atoms): 100 s on 32 vCPUs (AMD EPYC).", "single points in VASP (r²SCAN, HSE06), 2 runs (72 to 76 atoms): 948 to 1,558 s each on 32 vCPUs (AMD EPYC).", "single points of a free atom or molecule in VASP, in several spin states (r²SCAN, HSE06) (4 atoms): 102 s on 16 vCPUs (AMD EPYC)."]}